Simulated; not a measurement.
{"formula": "Sr2CaAl", "space_group": "P4/mmm", "property": "optical response and colour of a metal", "method": {"name": "r²SCAN", "program": "dft", "known_error": "In our tests on 21 metals, its reflectance near 633 nm missed the measured one by 4 percentage points in the median, but by 19 to 28 in copper, TiN and AuAl₂, and in an earlier test by 38 in VN."}, "notes": ["The spectrum is that of independent particles, without local fields or spin–orbit coupling. The free electrons' damping isn't calculated, but taken as 0.1 eV. The transitions between bands are smeared by 0.1 eV, and their lifetimes, which would smooth peaks and dips, are left out.", "A reflectance is a flat surface's at normal incidence, and the colour is that of its mirror reflection in daylight. They and ε are means over polarisations. The film is free-standing and has that mean ε, and the sunlight is AM1.5G. The sphere is far smaller than the wavelength, and a value for a range is a mean over photon energy. The dip is the lowest clear local minimum from 390 to 750 nm, and its place is only rough.", "The lowest plasmon is taken as the first energy at which ε₁ rises through zero with an ε₂ under 2, or under 5 if that zero is sharp. The strongest peak of energy loss can lie far higher. Over 8 eV ε₁ often grazes zero, so the plasmon can be many eV wide, and another zero could have counted. Its energy hasn't been tested against measurement."], "values": {"unscreened_plasma_energy_of_free_electrons_eV": 3.39, "least_unscreened_plasma_energy_over_polarisations_eV": 3.27, "polarisation_of_plasmon_and_onset": "none, as they are those of the mean ε", "lowest_plasmon_eV": 9.19, "interband_onset_eV": null, "reflectance_percent": {"450 nm": 40, "550 nm": 60, "633 nm": 69, "650 nm": 71}, "permittivity_at_633_nm": {"ε1": -7.6, "ε2": 5.3}, "dip_in_reflectance": {"wavelength_nm": 430, "reflectance_percent": 37}, "interband_ε2": {"0.5 eV": 74, "0.75 eV": 59, "1 eV": 26, "1.25 eV": 13, "1.5 eV": 10, "2 eV": 4.9, "3 eV": 5.0, "5 eV": 3.1}, "plasmonic_quality_−ε1/ε2_at_633_nm": 1.4, "colour_CIELAB": {"L*": 82, "a*": 0, "b*": 19, "C*": 19}, "sunlight_absorbed_by_an_opaque_piece_percent": 33, "daylight_through_a_10_nm_film_percent": 60, "width_of_hyperbolic_range_eV": 0.0, "absorption_of_a_small_sphere_in_water_um2_per_um3": {"400 to 700 nm": 49, "700 to 1350 nm": 6.5}, "mean_interband_ε2_from_800_to_2500_nm": 34}, "structure": {"cell": {"a": 3.993, "c": 10.017}, "sites": [["Sr", "2g", 0, 0, 0.3085], ["Ca", "1c", 0.5, 0.5, 0], ["Al", "1d", 0.5, 0.5, 0.5]], "relaxed_in": "r²SCAN", "starting_structure": "a calculated one from the Alexandria database"}, "ground_state": {"method": "r²SCAN", "program": "dft", "energy_above_hull_meV_per_atom": 80, "magnetic_order": "none"}, "notes_on_the_results": {"notes": ["The free electrons' plasma energy is 3.39 eV (3.3 across c and 3.6 along c). With the transitions between bands, the lowest plasmon lies at 9.19 eV, where the mean ε₁ rises through zero and ε₂, with the free electrons' part, is 0.34.", "Up to 8 eV, the mean ε₂ of the transitions between bands has a local peak of 5.0 at 3.0 eV. It is already over 1 at 0.3 eV, the lowest energy that is looked at, so no onset is given. A clear window, in which it stays under 1 just above the plasmon, is looked for only where the plasmon lies under 5 eV.", "At 633 nm, depending on the polarisation, it reflects 71% across c and 65% along c, a contrast of 6 points.", "Between 0.5 and 5 eV, a small sphere of it in water absorbs with its most prominent peak at 3.63 eV, where its cross-section for each volume is 102 μm² per μm³ and ε is −2.2 + 3.3i for the polarisation that absorbs most. The sphere's plasmon needs ε₁ near −3.5 and a small ε₂.", "From 4.29 eV to 4.58 eV, ε₁ is negative for one polarisation and positive for another, and that is the widest of several such stretches. But to count as hyperbolic it has to be larger in size than ε₂ in both, and no such range is 0.05 eV wide. Within that stretch it comes nearest at 4.44 eV, where ε is −0.79 + 3.2i across c and 0.24 + 2.8i along c."]}, "run_times": {"this_property": ["r²SCAN single point with independent-particle optics (4 atoms, 384 k-points, 192-point k-mesh for the optics, 76 bands, k·p interpolation between the k-points): 34 s on 4 vCPUs (Intel Xeon)."]}}